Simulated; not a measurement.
{"formula": "Rb2SnO2", "space_group": "P-1", "property": "Mössbauer parameters", "of": {"nucleus": "119Sn"}, "method": {"name": "r²SCAN", "program": "dft", "known_error": "In our tests its isomer shifts missed 27 measured ones by 0.12 mm/s on average, and its splittings were typically a quarter off, and too large for tin(II)."}, "notes": ["The parameters are for atoms at rest. Velocities are for the γ ray of 23.87 keV. The splitting has the sign of eQVzz, for the excited level's tabulated quadrupole moment Q of −132 mb (Stone, IAEA, INDC(NDS)-0833, 2021). A site's number counts its element's sites in the structure's order.", "The isomer shift is against CaSnO₃ or SnO₂, from the density at the nucleus by a straight line that is fitted to the measured shifts of 27 sites. How well it ranks similar crystals hasn't been tested.", "Spin–orbit coupling is left out, which can move the gradients at and beside Sn. In our tests it moved some heavy elements' by next to nothing, and Bi's in Bi₂Se₃ by over half.", "Where the asymmetry is near 1, the signs and Vzz's axis say little.", "The remaining notes are on the crystal's structure and ground state.", "The gap in r²SCAN is typically 20 to 30% too narrow, by our tests."], "values": {"sites": {"Sn1": {"isomer_shift_mm_per_s": 2.04, "quadrupole_splitting_mm_per_s": 2.42, "Vzz_1e21_V_per_m2": -26.4, "asymmetry": 0.82, "Vzz_axis": "at 44° to its shortest bond (to O)"}, "Sn2": {"isomer_shift_mm_per_s": 2.01, "quadrupole_splitting_mm_per_s": 2.42, "Vzz_1e21_V_per_m2": -26.1, "asymmetry": 0.87, "Vzz_axis": "at 43° to its shortest bond (to O)"}}, "mean_isomer_shift_mm_per_s": 2.02}, "structure": {"cell": {"a": 7.422, "b": 7.752, "c": 10.324, "alpha": 76.44, "beta": 71.33, "gamma": 61.57}, "sites": [["Rb", "2i", 0.0062, 0.0605, 0.1923], ["Rb", "2i", 0.0393, 0.5743, 0.1371], ["Rb", "2i", 0.4812, 0.4569, 0.8212], ["Rb", "2i", 0.4937, 0.7517, 0.4893], ["Sn", "2i", 0.0074, 0.3056, 0.4711], ["Sn", "2i", 0.4498, 0.9442, 0.8827], ["O", "2i", 0.1647, 0.4877, 0.3828], ["O", "2i", 0.1988, 0.5929, 0.6461], ["O", "2i", 0.2861, 0.7898, 0.9828], ["O", "2i", 0.3138, 0.1791, 0.0084]], "relaxed_in": "r²SCAN", "starting_structure": "a guess, made by putting other elements into another crystal's structure, and relaxing or resizing it with learned potentials"}, "ground_state": {"method": "r²SCAN", "program": "dft", "energy_above_hull_meV_per_atom": 0, "magnetic_order": "none"}, "notes_on_the_results": {"notes": ["By Löwdin's projections, Sn1's valence shell holds 1.46 s and 1.85 p electrons, of which the p orbital along the axis of Vzz holds 0.88 electrons, and the two across it 0.49 each on average; Sn2's valence shell holds 1.45 s and 1.85 p electrons, of which the p orbital along the axis of Vzz holds 0.87 electrons, and the two across it 0.49 each on average. These counts move charge from anions to cations, so they compare only between sites with like neighbours, and to about 0.03 electron. In our tests such counts followed large changes of a gradient, but not always those of about 10%. In a few test crystals an s electron was worth about +3.6 mm/s of shift, and a p electron −0.4."]}, "run_times": {"this_property": ["r²SCAN single point with electric field gradients (20 atoms, 90 k-points): 22 s on 16 vCPUs (Intel Xeon).", "r²SCAN single point (20 atoms, 90 k-points): 32 s on 16 vCPUs (Intel Xeon).", "Together these used 14 vCPU-minutes."]}}